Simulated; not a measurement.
{"material": "amorphous MgSiO₃ on monolayer MoS₂", "family": "amorphous insulators on monolayer channels", "design": {"channel": "MoS2", "host": "Si", "guest": "Mg", "share": 0.5, "nitrogen": 0}, "what": "one periodic stack of amorphous MgSiO₃ and monolayer MoS₂, with two interfaces", "formula": "Mg27Mo12H8O85S24Si27", "method": "A stack is periodic, with one perfect trigonal prismatic sheet of 12 formula units between the two faces of a film of the insulator. The film was melted and quenched alone by the learned potential PET-MAD, with every mass set to 25 u, and four hydrogens on each face, which extra anions balance (two H₂O in an oxide). Restraints kept it within 21 Å, the anions apart, and each hydrogen on an anion near its face. That potential, with D3's dispersion, laid the sheet on the film and set the stack's height. Then r²SCAN+rVV10 relaxed its atoms for up to about eight steps at Γ, and r²SCAN at one other k-point lined up the sheet and the film's middle by the potentials at their atoms. The insulator's edges are medians over 6 cells of the glass alone, which PET-MAD quenched and r²SCAN relaxed. They are from PBE0 with 1/ε∞ of exact exchange, in one snapshot of PET-MAD's zero-point and 300 K vibrations. The sheet is cut from the 2H crystal, as r²SCAN+rVV10 relaxes that. Its edges are the free sheet's in HSE06, each moved as spin–orbit coupling moves r²SCAN's. The code is our DFT code, but for the crystal, the spin–orbit shifts and the glass's ε∞, which are VASP's.", "check_against_measurements": {"summary": "This method failed its check, against 20 barriers for holes by photoemission on MoS₂ and WS₂ of one or more layers. A change of insulator was 1.31 eV off (root mean square), where 0.5 was allowed and predicting no change gives 1.28. The values were 1.0 eV off, and the worst, one each of TiO₂ and ZnO, 2.5 eV. Three changes of channel on silica were 0.95 eV off, against 0.57. Six conduction edges by internal photoemission were from 0.4 eV too low to 1.4 eV too high. These figures are from before hydrogen was tethered to the anions in the melt. The channel's gap, which the barrier for electrons subtracts, is unchecked, as are the density, the permittivity and the bonds.", "properties": {}}, "caveats": ["The barriers rest on the dipoles of the film's faces, which the potential and the assumed amount of hydrogen set, and the standard errors leave that out. The potential feels no long-range field, and nothing keeps a film unpolarised. So a stack's barriers are for the film's middle, between faces whose own can differ by 2 eV. An insulator that is grown on a sheet may meet it quite differently, and its screening of the sheet's gap isn't included.", "A stack has a gap if r²SCAN gives it over 0.3 eV at its one k-point. The others are averaged in, and the mean is unsound if they are the majority.", "By our own rule, a cell is partly crystallised if its cations' strongest Bragg peak is over half a perfect crystal's. Glassy ones have 0.15 to 0.4 of it, and some lie between.", "The hybrid's gaps of these glasses can miss those of real films by about 2 eV either way. Silica's is 9.9 eV against a measured 8.9 (Afanas'ev and Stesmans, 2000).", "The quick quench leaves defects in some films, such as molecules of water, or silicon with under four anions."], "against_photoemission": "This very pair wasn't compared. In the check's SiO₂ on monolayer MoS₂, the insulator's conduction edge over the channel's valence edge is 1.41 eV above one group's measured value. In the check's SiO₂ on multilayer MoS₂, the insulator's conduction edge over the channel's valence edge is 0.97 eV above one group's measured value. This design may miss by another amount.", "this_stack": {"electron_barrier_ev": 3.255, "hole_barrier_ev": 2.517, "r2scan_gap_at_one_k_point_ev": 1.568}, "mean_of_all_stacks": {"electron_barrier_ev": 2.913, "hole_barrier_ev": 2.859, "percent_with_a_gap": 100.0}, "partly_crystallised": false, "strongest_bragg_peak_of_the_cations": 0.17, "closest_pair_across_without_hydrogen": {"atoms": "S–O", "angstrom": 3.01}, "hydrogens_on_no_anion": 0, "oxygens_with_two_or_more_hydrogens": 1, "silicons_with_under_four_anions": 0, "quench_ps": 15.0, "structure_from_learned_potential": {"lattice_angstrom": [[11.0, 0.0, 0.0], [-5.5, 9.526, 0.0], [0.0, 0.0, 27.652]], "sites_fractional": [["Mo", 0.1681, 0.6581, 0.048], ["S", 0.8339, 0.3233, 0.9913], ["S", 0.8343, 0.324, 0.1035], ["Mo", 0.3342, 0.9908, 0.048], ["S", 0.0019, 0.659, 0.9918], ["S", 0.0003, 0.657, 0.104], ["Mo", 0.168, 0.1576, 0.048], ["S", 0.8345, 0.8246, 0.9922], ["S", 0.8351, 0.8251, 0.1047], ["Mo", 0.3338, 0.4901, 0.0483], ["S", 0.0007, 0.1564, 0.9918], ["S", 0.0018, 0.1586, 0.1042], ["Mo", 0.5009, 0.8255, 0.049], ["S", 0.1686, 0.4917, 0.9917], ["S", 0.1674, 0.4911, 0.1038], ["Mo", 0.5004, 0.3235, 0.0471], ["S", 0.1676, 0.9908, 0.9919], ["S", 0.1682, 0.9918, 0.1043], ["Mo", 0.6684, 0.6574, 0.0485], ["S", 0.3337, 0.3244, 0.9915], ["S", 0.3351, 0.3239, 0.104], ["Mo", 0.8342, 0.9909, 0.0485], ["S", 0.5012, 0.6592, 0.9939], ["S", 0.5007, 0.6574, 0.1048], ["Mo", 0.6672, 0.1568, 0.0477], ["S", 0.3352, 0.8245, 0.9921], ["S", 0.3335, 0.8247, 0.1046], ["Mo", 0.8341, 0.4904, 0.0472], ["S", 0.5006, 0.1566, 0.9914], ["S", 0.5011, 0.1583, 0.1038], ["Mo", 0.0013, 0.8248, 0.0483], ["S", 0.6673, 0.4918, 0.991], ["S", 0.6668, 0.488, 0.1032], ["Mo", 0.0012, 0.3239, 0.0476], ["S", 0.6675, 0.9899, 0.9923], ["S", 0.6682, 0.9925, 0.1046], ["Si", 0.1666, 0.37, 0.6912], ["O", 0.7501, 0.1317, 0.7282], ["O", 0.9459, 0.3941, 0.2896], ["O", 0.6809, 0.5468, 0.6088], ["O", 0.9657, 0.0905, 0.4794], ["O", 0.751, 0.1237, 0.5037], ["Si", 0.9431, 0.906, 0.6811], ["O", 0.2889, 0.9176, 0.4151], ["O", 0.8163, 0.4525, 0.2103], ["Mg", 0.652, 0.0243, 0.4425], ["O", 0.7491, 0.6521, 0.3886], ["O", 0.9024, 0.8242, 0.466], ["O", 0.4189, 0.1727, 0.7212], ["O", 0.1502, 0.748, 0.6535], ["Mg", 0.9959, 0.7384, 0.5018], ["O", 0.1836, 0.5118, 0.6679], ["O", 0.2707, 0.1876, 0.802], ["Si", 0.1004, 0.1825, 0.367], ["O", 0.5195, 0.96, 0.7847], ["Si", 0.9172, 0.9627, 0.4398], ["Si", 0.9168, 0.1894, 0.5064], ["O", 0.018, 0.6001, 0.4682], ["Mg", 0.0488, 0.1141, 0.5985], ["Si", 0.1025, 0.4945, 0.2723], ["Mg", 0.1576, 0.4852, 0.384], ["O", 0.7335, 0.6405, 0.2951], ["Mg", 0.0644, 0.4003, 0.6058], ["Mg", 0.7934, 0.5251, 0.7538], ["O", 0.0646, 0.8272, 0.5759], ["O", 0.9617, 0.4184, 0.3949], ["O", 0.4791, 0.5811, 0.2606], ["O", 0.3522, 0.9721, 0.5897], ["Mg", 0.351, 0.5386, 0.8424], ["Si", 0.9283, 0.4427, 0.4497], ["O", 0.4325, 0.4497, 0.3414], ["Mg", 0.5363, 0.0682, 0.7236], ["Si", 0.3579, 0.8329, 0.3851], ["O", 0.6732, 0.1556, 0.3893], ["Si", 0.4031, 0.5615, 0.3135], ["O", 0.0058, 0.2323, 0.5563], ["O", 0.3565, 0.7052, 0.7457], ["O", 0.8338, 0.8672, 0.7266], ["O", 0.0161, 0.9726, 0.7982], ["O", 0.3171, 0.1416, 0.4523], ["O", 0.7596, 0.3704, 0.4589], ["Mg", 0.2344, 0.0319, 0.3682], ["O", 0.5534, 0.6491, 0.4429], ["O", 0.0191, 0.2845, 0.7254], ["Si", 0.4361, 0.6851, 0.4603], ["Si", 0.0187, 0.7253, 0.6259], ["O", 0.8989, 0.9894, 0.6423], ["O", 0.7652, 0.9327, 0.4186], ["Si", 0.5421, 0.536, 0.6327], ["O", 0.5214, 0.3928, 0.4405], ["Mg", 0.0751, 0.1776, 0.8089], ["O", 0.9125, 0.7553, 0.6576], ["Mg", 0.7111, 0.0051, 0.7919], ["Si", 0.4608, 0.9361, 0.617], ["O", 0.4644, 0.174, 0.3546], ["Mg", 0.4466, 0.5952, 0.733], ["Si", 0.8626, 0.847, 0.7839], ["O", 0.7224, 0.3396, 0.5726], ["O", 0.1206, 0.4572, 0.2166], ["O", 0.452, 0.7164, 0.5176], ["Si", 0.523, 0.3016, 0.6867], ["O", 0.4187, 0.7723, 0.6039], ["Si", 0.7763, 0.5131, 0.5732], ["O", 0.4997, 0.0578, 0.4759], ["O", 0.9661, 0.6742, 0.3384], ["O", 0.3381, 0.7251, 0.8361], ["O", 0.4561, 0.3577, 0.6431], ["O", 0.4449, 0.5397, 0.5875], ["Mg", 0.3635, 0.3032, 0.5735], ["O", 0.7371, 0.8545, 0.8135], ["Mg", 0.4094, 0.2806, 0.3107], ["O", 0.223, 0.9227, 0.5068], ["O", 0.2144, 0.173, 0.3322], ["O", 0.1694, 0.3654, 0.8421], ["Mg", 0.8575, 0.2631, 0.3455], ["O", 0.2527, 0.8711, 0.7748], ["Mg", 0.6432, 0.6547, 0.832], ["Mg", 0.7392, 0.3588, 0.275], ["Si", 0.8814, 0.2667, 0.7582], ["O", 0.6787, 0.5995, 0.2019], ["O", 0.6657, 0.1691, 0.2975], ["Si", 0.1268, 0.7382, 0.3218], ["O", 0.0484, 0.0299, 0.3999], ["Mg", 0.4144, 0.3463, 0.7652], ["O", 0.6226, 0.2489, 0.6613], ["O", 0.5137, 0.6042, 0.885], ["O", 0.455, 0.8221, 0.4297], ["O", 0.3166, 0.3501, 0.5049], ["Mg", 0.1992, 0.0082, 0.7563], ["Si", 0.5643, 0.1055, 0.3428], ["O", 0.1194, 0.2687, 0.644], ["Si", 0.6086, 0.547, 0.256], ["O", 0.1016, 0.999, 0.6975], ["Mg", 0.8832, 0.1387, 0.6742], ["O", 0.9871, 0.3483, 0.4816], ["O", 0.1381, 0.6576, 0.2744], ["O", 0.1878, 0.3222, 0.4014], ["O", 0.4683, 0.9354, 0.3457], ["O", 0.6152, 0.0674, 0.6], ["O", 0.8174, 0.6814, 0.7934], ["Mg", 0.3945, 0.4518, 0.4097], ["Mg", 0.6493, 0.7593, 0.3813], ["O", 0.2869, 0.5549, 0.4447], ["O", 0.9647, 0.1732, 0.3452], ["O", 0.7332, 0.4308, 0.3433], ["O", 0.8904, 0.1836, 0.8058], ["Si", 0.2189, 0.9653, 0.5642], ["O", 0.8646, 0.4005, 0.7623], ["O", 0.296, 0.3901, 0.7231], ["O", 0.5613, 0.3835, 0.2612], ["Si", 0.3627, 0.8205, 0.784], ["Mg", 0.6433, 0.2284, 0.5096], ["Si", 0.7107, 0.2321, 0.6169], ["O", 0.21, 0.104, 0.5744], ["Si", 0.7974, 0.5983, 0.3426], ["O", 0.2156, 0.529, 0.5592], ["Mg", 0.6336, 0.3227, 0.4014], ["Mg", 0.185, 0.4179, 0.4977], ["O", 0.7911, 0.5875, 0.5227], ["O", 0.551, 0.6335, 0.6747], ["O", 0.927, 0.5693, 0.6008], ["O", 0.4485, 0.9268, 0.6743], ["O", 0.607, 0.4281, 0.7245], ["Mg", 0.2842, 0.7158, 0.6821], ["O", 0.4695, 0.6961, 0.3478], ["O", 0.4868, 0.2698, 0.5282], ["O", 0.2154, 0.6958, 0.3655], ["O", 0.8646, 0.2717, 0.6326], ["Si", 0.3413, 0.0101, 0.4648], ["O", 0.2073, 0.9013, 0.3192], ["Si", 0.4119, 0.2912, 0.4815], ["O", 0.4797, 0.5313, 0.7944], ["O", 0.228, 0.4944, 0.3081], ["Si", 0.3784, 0.639, 0.5684], ["Mg", 0.7187, 0.6212, 0.4595], ["H", 0.9112, 0.4827, 0.2004], ["H", 0.7099, 0.6939, 0.1915], ["H", 0.7871, 0.5163, 0.1971], ["H", 0.2071, 0.5183, 0.2003], ["H", 0.3445, 0.7745, 0.8656], ["H", 0.0922, 0.3781, 0.8515], ["H", 0.5258, 0.6283, 0.9187], ["H", 0.2897, 0.1636, 0.8334]]}, "structure_after_r2scan": {"lattice_angstrom": [[11.0, 0.0, 0.0], [-5.5, 9.526, 0.0], [0.0, 0.0, 27.652]], "sites_fractional": [["Mo", 0.1757, 0.6537, 0.0478], ["S", 0.8419, 0.3197, 0.991], ["S", 0.8426, 0.3203, 0.104], ["Mo", 0.3419, 0.987, 0.0479], ["S", 0.0092, 0.6541, 0.9913], ["S", 0.0083, 0.6528, 0.1042], ["Mo", 0.1753, 0.1537, 0.0478], ["S", 0.8416, 0.8199, 0.9917], ["S", 0.8425, 0.8205, 0.1047], ["Mo", 0.3417, 0.4864, 0.0482], ["S", 0.0082, 0.1528, 0.9913], ["S", 0.0091, 0.1543, 0.1044], ["Mo", 0.5088, 0.8214, 0.0488], ["S", 0.1762, 0.4873, 0.9912], ["S", 0.1751, 0.4867, 0.1039], ["Mo", 0.5084, 0.32, 0.0475], ["S", 0.1752, 0.9868, 0.9914], ["S", 0.1754, 0.9872, 0.1044], ["Mo", 0.6759, 0.6533, 0.0485], ["S", 0.3416, 0.3206, 0.9912], ["S", 0.3422, 0.3198, 0.1044], ["Mo", 0.842, 0.987, 0.0481], ["S", 0.5091, 0.6551, 0.9935], ["S", 0.5086, 0.6533, 0.1051], ["Mo", 0.6756, 0.1538, 0.0478], ["S", 0.3429, 0.8205, 0.9916], ["S", 0.3411, 0.8204, 0.1048], ["Mo", 0.8421, 0.4863, 0.0474], ["S", 0.5085, 0.1532, 0.9913], ["S", 0.5088, 0.154, 0.1042], ["Mo", 0.0088, 0.8203, 0.048], ["S", 0.6752, 0.4875, 0.9911], ["S", 0.6753, 0.4847, 0.1036], ["Mo", 0.0087, 0.3201, 0.0475], ["S", 0.6751, 0.9864, 0.9917], ["S", 0.6761, 0.9883, 0.1048], ["Si", 0.1676, 0.371, 0.6908], ["O", 0.7506, 0.1352, 0.7288], ["O", 0.9388, 0.39, 0.2874], ["O", 0.6791, 0.5469, 0.6087], ["O", 0.9612, 0.0885, 0.4801], ["O", 0.7481, 0.125, 0.5038], ["Si", 0.9441, 0.909, 0.6806], ["O", 0.2837, 0.917, 0.4151], ["O", 0.8128, 0.4595, 0.21], ["Mg", 0.649, 0.025, 0.4425], ["O", 0.7429, 0.6487, 0.3881], ["O", 0.8986, 0.8232, 0.4655], ["O", 0.4179, 0.1734, 0.7212], ["O", 0.1474, 0.7477, 0.6541], ["Mg", 0.994, 0.7391, 0.501], ["O", 0.1856, 0.515, 0.669], ["O", 0.2739, 0.1926, 0.8023], ["Si", 0.0966, 0.1822, 0.3665], ["O", 0.5222, 0.9625, 0.7854], ["Si", 0.913, 0.9623, 0.4399], ["Si", 0.914, 0.1906, 0.5058], ["O", 0.0156, 0.5995, 0.4676], ["Mg", 0.047, 0.1176, 0.597], ["Si", 0.0978, 0.491, 0.2725], ["Mg", 0.1533, 0.4833, 0.3852], ["O", 0.7267, 0.6367, 0.2943], ["Mg", 0.0637, 0.4042, 0.6066], ["Mg", 0.797, 0.5301, 0.7515], ["O", 0.0623, 0.828, 0.5767], ["O", 0.9571, 0.4189, 0.3936], ["O", 0.4705, 0.5778, 0.2604], ["O", 0.3507, 0.9734, 0.5905], ["Mg", 0.3537, 0.5441, 0.8415], ["Si", 0.9243, 0.4426, 0.4487], ["O", 0.4284, 0.4472, 0.3412], ["Mg", 0.5362, 0.0703, 0.7242], ["Si", 0.3523, 0.8316, 0.3854], ["O", 0.6693, 0.1542, 0.3881], ["Si", 0.3966, 0.558, 0.3138], ["O", 0.0068, 0.2391, 0.5551], ["O", 0.3573, 0.7073, 0.7472], ["O", 0.8369, 0.8783, 0.7266], ["O", 0.0206, 0.9782, 0.7978], ["O", 0.3113, 0.1407, 0.4534], ["O", 0.7557, 0.37, 0.4579], ["Mg", 0.2275, 0.029, 0.3676], ["O", 0.5485, 0.6477, 0.4429], ["O", 0.0195, 0.2847, 0.7247], ["Si", 0.4315, 0.6839, 0.4606], ["Si", 0.0162, 0.7262, 0.6265], ["O", 0.9002, 0.9914, 0.6413], ["O", 0.7612, 0.9325, 0.4186], ["Si", 0.5414, 0.5376, 0.6329], ["O", 0.5168, 0.3906, 0.4407], ["Mg", 0.079, 0.183, 0.8084], ["O", 0.9095, 0.7552, 0.6588], ["Mg", 0.7149, 0.0098, 0.7918], ["Si", 0.4593, 0.9371, 0.6177], ["O", 0.4584, 0.1708, 0.3548], ["Mg", 0.445, 0.5966, 0.7322], ["Si", 0.8668, 0.8536, 0.7833], ["O", 0.7213, 0.3399, 0.5726], ["O", 0.1239, 0.4577, 0.2171], ["O", 0.4499, 0.7168, 0.5178], ["Si", 0.5221, 0.3024, 0.6866], ["O", 0.4199, 0.775, 0.6042], ["Si", 0.7749, 0.5134, 0.5733], ["O", 0.4969, 0.0599, 0.4749], ["O", 0.9594, 0.6705, 0.3375], ["O", 0.3392, 0.7296, 0.8373], ["O", 0.455, 0.3592, 0.6435], ["O", 0.4427, 0.541, 0.5881], ["Mg", 0.3613, 0.3044, 0.5743], ["O", 0.7426, 0.8607, 0.814], ["Mg", 0.4046, 0.2779, 0.3107], ["O", 0.2214, 0.9211, 0.5075], ["O", 0.209, 0.17, 0.3316], ["O", 0.1724, 0.3702, 0.8425], ["Mg", 0.8529, 0.2627, 0.3449], ["O", 0.2563, 0.876, 0.775], ["Mg", 0.646, 0.6597, 0.8298], ["Mg", 0.7324, 0.3558, 0.2737], ["Si", 0.8842, 0.2707, 0.7578], ["O", 0.6708, 0.6009, 0.2016], ["O", 0.6565, 0.1651, 0.296], ["Si", 0.121, 0.7348, 0.3221], ["O", 0.0434, 0.0299, 0.3997], ["Mg", 0.4171, 0.35, 0.7655], ["O", 0.6222, 0.2503, 0.6614], ["O", 0.518, 0.6083, 0.8841], ["O", 0.4494, 0.8206, 0.4298], ["O", 0.3147, 0.3521, 0.5057], ["Mg", 0.2054, 0.0145, 0.7549], ["Si", 0.5584, 0.1028, 0.3422], ["O", 0.1223, 0.2725, 0.6429], ["Si", 0.6002, 0.5439, 0.2558], ["O", 0.103, 0.9995, 0.6967], ["Mg", 0.88, 0.1364, 0.6746], ["O", 0.9836, 0.3474, 0.4795], ["O", 0.132, 0.6538, 0.2745], ["O", 0.1849, 0.3215, 0.4008], ["O", 0.4623, 0.9328, 0.3457], ["O", 0.6143, 0.068, 0.6007], ["O", 0.8212, 0.6873, 0.7914], ["Mg", 0.3907, 0.4502, 0.4099], ["Mg", 0.6444, 0.7578, 0.3817], ["O", 0.282, 0.5534, 0.4456], ["O", 0.9623, 0.1754, 0.3443], ["O", 0.7256, 0.4271, 0.342], ["O", 0.8943, 0.189, 0.8058], ["Si", 0.2168, 0.9653, 0.5647], ["O", 0.8688, 0.4056, 0.7617], ["O", 0.2962, 0.3905, 0.7232], ["O", 0.5526, 0.3803, 0.2596], ["Si", 0.365, 0.8241, 0.7849], ["Mg", 0.6404, 0.23, 0.5094], ["Si", 0.7101, 0.2329, 0.617], ["O", 0.208, 0.1044, 0.5741], ["Si", 0.7907, 0.595, 0.342], ["O", 0.214, 0.5326, 0.5602], ["Mg", 0.6275, 0.3203, 0.4012], ["Mg", 0.1804, 0.4178, 0.4997], ["O", 0.7901, 0.587, 0.5226], ["O", 0.5531, 0.6365, 0.6749], ["O", 0.9247, 0.5697, 0.6016], ["O", 0.4466, 0.9282, 0.675], ["O", 0.6073, 0.4289, 0.7244], ["Mg", 0.2812, 0.7187, 0.684], ["O", 0.4634, 0.6925, 0.3482], ["O", 0.4842, 0.2699, 0.5287], ["O", 0.2098, 0.6941, 0.3658], ["O", 0.8637, 0.2717, 0.633], ["Si", 0.3372, 0.0102, 0.4649], ["O", 0.2012, 0.8979, 0.3188], ["Si", 0.408, 0.2912, 0.4822], ["O", 0.4813, 0.5355, 0.7936], ["O", 0.2217, 0.4914, 0.3089], ["Si", 0.3774, 0.6412, 0.5689], ["Mg", 0.7151, 0.6197, 0.4595], ["H", 0.9126, 0.5022, 0.2046], ["H", 0.714, 0.7008, 0.1971], ["H", 0.7812, 0.5238, 0.1989], ["H", 0.2176, 0.5144, 0.2047], ["H", 0.3375, 0.7758, 0.8665], ["H", 0.0941, 0.3812, 0.8518], ["H", 0.5331, 0.6457, 0.9162], ["H", 0.2909, 0.1643, 0.8333]]}, "definitions": "The barrier for holes is the channel's valence edge less the insulator's, and that for electrons is the insulator's conduction edge less the channel's. By our own rule, the glass's valence edge passes over one filled level for every 20 anions, which in oxides usually puts it 0.2 to 0.7 eV under the highest, and with nitrogen can put it further. Its conduction edge passes over up to as many empty levels that are spread over fewer than ten atoms.", "run_times": ["r²SCAN and HSE06 on the channel in our DFT code, 2 runs (3 to 12 atoms): 8 to 30 s each on 16 vCPUs (AMD EPYC, Intel Xeon).", "melt, quench and vibrations of the glass with PET-MAD, 6 runs (120 atoms): 3,242 to 4,259 s each on 4 vCPUs (AMD EPYC).", "r²SCAN relaxation of the glass in our DFT code, 6 runs (120 atoms): 161 to 710 s each on 16 vCPUs (Intel Xeon).", "levels of the glass in our DFT code, once with HSE06 and twice with dielectric-dependent PBE0, 6 runs (120 atoms): 285 to 844 s each on 16 vCPUs (AMD EPYC, Intel Xeon).", "melt and quench of the film with PET-MAD, 16 runs (147 atoms): 1,619 to 2,814 s each on 4 vCPUs (AMD EPYC).", "relaxation of the sheet on the film with PET-MAD and D3, 16 runs (183 atoms): 581 to 711 s each on 4 vCPUs (AMD EPYC).", "r²SCAN+rVV10 relaxation of the stack in our DFT code, 16 runs (183 atoms): 52 to 337 s each on 16 vCPUs (AMD EPYC, Intel Xeon)."]}